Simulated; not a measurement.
{"formula": "Cu2HgSnSe2S2", "space_group": "C2", "property": "core-level shift in X-ray photoemission", "of": {"line": "Sn 3d", "reference": "white tin, in space group 141"}, "method": {"name": "r²SCAN without spin–orbit coupling, with a core electron taken out of one atom in a supercell of 48 atoms, and the valence electrons relaxed (ΔSCF). Our own script subtracts the reference crystal's result", "program": "VASP 6.6.1", "known_error": "In our tests on 43 lines of metals it missed the measured shifts by 0.3 eV on average, and Pd's and Pt's in intermetallics were about 0.6 too high."}, "notes": ["A positive shift is a higher binding energy than the reference's. The initial-state part is from the level's depth in the ground state, and the screening part is positive where the hole is screened less well than in the reference. Satellites, vibrations and surfaces are left out.", "The level's depth is from the crystal's own cell, and the screening part from two runs of the supercell with the same settings, with the hole and without. There the hole's atom is a species of its own, and the others may have softer PAW files.", "The reference was calculated at its measured structure.", "The remaining notes are on the crystal's structure and ground state.", "r²SCAN puts Cu's and Ag's filled d levels too high, so such a compound's gap is typically 0.6 to 1.1 eV too narrow, and can close."], "caution": "Some of these results are doubtful; see the notes after them.", "values": {"binding_energy_from_the_fermi_level_eV": 486.09, "binding_energy_shift_eV": 1.19, "initial_state_part_eV": 0.8, "screening_part_eV": 0.39, "counted_from": "the Fermi level", "reference_counted_from": "the Fermi level"}, "structure": {"cell": {"a": 12.547, "b": 5.716, "c": 5.73, "beta": 116.69}, "sites": [["Cu", "4c", 0.2502, 0, 0.2793], ["Hg", "2a", 0, 0.4961, 0], ["Sn", "2b", 0, 0.0124, 0.5], ["Se", "4c", 0.1445, 0.7621, 0.8853], ["S", "4c", 0.1389, 0.2444, 0.3974]], "relaxed_in": "r²SCAN", "starting_structure": "a calculated one from the Open Quantum Materials Database"}, "ground_state": {"method": "r²SCAN", "program": "our DFT code", "energy_above_hull_meV_per_atom": 20, "magnetic_order": "none"}, "notes_on_the_results": {"notes": ["The crystal has too few states at the Fermi level to take the hole's electron, so the supercell is left charged, with no correction for that. The energies may be too low by 0.1 to 0.3 eV."]}, "run_times": {"this_property": ["VASP, r²SCAN ground state with its core levels, 2 runs: 51 s (2 atoms, 4,320 k-points) and 4.5 min (8 atoms, 560 k-points) on 16 vCPUs (AMD EPYC).", "VASP, r²SCAN ΔSCF core-level binding energy from a ground state and a core-hole run, 3 runs (3×3×3 k-mesh): from 2.8 min (32 atoms) to 13 min (48 atoms) on 16 vCPUs, summing to 26 min.", "Together these used 8.4 vCPU-hours.", "Its runs, timed or not, include those on its reference."]}}